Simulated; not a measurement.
{"formula": "RbMn2Cl5", "space_group": "Cmcm", "property": "altermagnetism and spin splitting", "method": {"name": "r²SCAN+U+rVV10 (U = 1.7 eV on Mn)", "program": "dft", "known_error": "Its classing of a given order agreed with a second analysis for all 137 antiferromagnets in our tests, so it is as sure as the calculated order and structure."}, "notes": ["These values belong to the calculated collinear order, which may well not be the real one, and another order would have others.", "The remaining notes are on the crystal's structure and ground state.", "In our tests on five chlorides and bromides, the gap in r²SCAN with a U was up to 1.5 eV too narrow.", "r²SCAN+U+rVV10 can choose the wrong magnetic order, or give one to a crystal that really has none."], "values": {"is_altermagnet": false, "largest_spin_moment_within_a_sphere_μB": 4.45, "best_other_order_less_best_altermagnet_meV_per_magnetic_atom": -9.3}, "structure": {"cell": {"a": 5.289, "b": 11.675, "c": 12.788}, "sites": [["Rb", "4c", 0, 0.0045, 0.25], ["Mn", "8f", 0, 0.3532, 0.0578], ["Cl", "4c", 0, 0.2887, 0.25], ["Cl", "8f", 0, 0.1614, 0.5349], ["Cl", "8f", 0, 0.4459, 0.6183]], "relaxed_in": "r²SCAN+U+rVV10 (U = 1.7 eV on Mn)", "starting_structure": "a calculated one from the Alexandria database"}, "ground_state": {"method": "r²SCAN+U+rVV10", "program": "dft", "energy_above_hull_meV_per_atom": 37, "magnetic_order": "antiferromagnetic"}, "notes_on_the_results": {"notes": ["In the calculated order, spins are parallel out to 3.73 Å, and opposed in half of the Mn–Mn pairs at 3.87 Å and in all at 4.92 Å. The real crystal's pattern can be another.", "It isn't an altermagnet, since a translation takes one spin's atoms to the other's, which makes the two spins' bands the same at every k-point. Of the orders that were searched, the best altermagnet lies 9.3 meV per Mn higher. That compares the best order of each sort on the structure and k-points of the search's rougher runs, and so leaves out what each gains by relaxing."]}}